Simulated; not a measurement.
{"formula": "BS", "space_group": "R3m", "property": "relaxed structure and formation energy", "method": {"name": "r²SCAN+rVV10", "program": "dft", "known_error": "On layered crystals in our tests, it missed measured formation enthalpies by 0.08 eV per atom and volumes by 1.9% on average. Its competing phases and elements may have used any of our builds. Put on one zero, their energies agreed within 0.13 meV per atom in nine of ten, but about one magnetic run in fifty ended in another state."}, "notes": ["A learned potential took the relaxation's first steps, and DFT finished it. No distortion of lower symmetry was looked for, except any that an order of spins or orbitals brings, so the crystal may be unstable against one.", "The hull is built from a list of measured and predicted phases of these elements, in the same method. Most of those were relaxed by a learned potential and then loosely by DFT, which in a few left the potential's cell as it was.", "A label such as B1 counts that element's sites, in the structure's order.", "The gap in r²SCAN+rVV10 is typically 20 to 30% too narrow, by our tests."], "structure": {"cell": {"a": 3.035, "c": 20.69}, "sites": [["B", "3a", 0, 0, 0], ["B", "3a", 0, 0, 0.0833], ["S", "3a", 0, 0, 0.2925], ["S", "3a", 0, 0, 0.4575]], "relaxed_in": "r²SCAN+rVV10", "before_relaxation": {"source": "a calculated one from the Alexandria database", "space_group": "Cm", "cell": {"a": 5.269, "b": 3.042, "c": 8.162, "beta": 103.71}, "sites": [["B", "2a", 0, 0, 0], ["B", "2a", 0.08, 0, 0.2179], ["S", "2a", 0.294, 0, 0.8929], ["S", "2a", 0.4527, 0, 0.325]]}}, "values": {"formation_energy_eV_per_atom": -0.479, "energy_above_hull_meV_per_atom": 10, "cohesive_energy_eV_per_atom": 5.17, "band_gap_eV": 2.22, "gap_is_direct": false, "least_direct_gap_eV": 3.42, "density_g_per_cm3": 2.59, "volume_Å3_per_atom": 13.76, "magnetic_order": "none", "dimensions_of_bonding": 2, "is_polar": true, "nearest_neighbours_Å": {"B–B": 1.72, "B–S": 1.95}, "neighbours": {"B1": "1 B at 1.72 Å and 3 S at 1.95 Å", "B2": "1 B at 1.72 Å and 3 S at 1.95 Å", "S1": "3 B at 1.95 Å", "S2": "3 B at 1.95 Å"}, "lowest_mixture_of_other_formulas": [{"formula": "B2S3", "space_group": "P2_1/c", "share_of_atoms": 0.781, "formation_energy_eV_per_atom": -0.479, "structure_is_from": "Alexandria"}, {"formula": "B6S", "space_group": "Pmna", "share_of_atoms": 0.219, "formation_energy_eV_per_atom": -0.316, "structure_is_from": "our own calculations"}], "energy_above_that_mixture_meV_per_atom": -35}, "measured": ["Measured on BS (rhombohedral (r-BS), R-3m): optical gap 3.1 eV (powder, absorption onset at 400 nm, p-type, UV-vis absorption)."], "notes_on_the_results": {"notes": ["The crystal's relaxation began in space group Cm with 4 atoms in the primitive cell, and ended within 0.03 Å of the higher symmetry of space group R3m.", "Through its 3 S, each B shares corners with 6 B (B–S–B 103°).", "The strongest bonds, judged by their lengths, form layers, and the shortest contact between those is S–S at 3.90 Å.", "The formation energy is relative to α-rhombohedral B and orthorhombic S₈.", "The crystal lies 10 meV per atom above another structure of this formula, one from our own calculations in space group C2/m. That structure has a formation energy of −0.489 eV per atom and 14.1 Å³ per atom, and is listed with 12 atoms in its primitive cell. On its own mesh of k-points, that structure's gap is 2.6 eV in r²SCAN+rVV10.", "No moments survive from a start with parallel spins.", "The band gap is indirect, from the zone-boundary point k = (0, 0, 1.5) to a point near k = (0, 0.38, 0.02). The least direct gap lies at a point near k = (0, 0.14, 1.49). Here k is in the reciprocal axes of the conventional cell."]}, "run_times": {"relaxation_and_ground_state": ["The learned potential PET-MAD, first guess at the structure, which DFT may not use (4 atoms): 11 s on 4 vCPUs (AMD EPYC).", "r²SCAN+rVV10 single point (4 atoms, 160 k-points, spin-polarised): 7 s on 4 vCPUs (AMD EPYC).", "r²SCAN+rVV10 relaxation, 2 runs (4 atoms): 12 s (192 k-points, 5 steps) and 13 s (160 k-points, 10 steps) on 4 vCPUs (AMD EPYC).", "r²SCAN+rVV10 relaxation (4 atoms, 720 k-points, 5 steps): 9 s on 16 vCPUs (AMD EPYC).", "r²SCAN+rVV10 single point with band energies, 2 runs (4 atoms, 192 k-points): 7 s (bands at 87 k-points) and 8 s (bands at 289 k-points) on 4 vCPUs (AMD EPYC).", "Together these used 6.3 vCPU-minutes."]}}